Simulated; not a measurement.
{"formula": "BaMg4Pd2", "space_group": "P4_2/mnm", "property": "orbital make-up of the electronic states", "method": {"name": "r²SCAN, with Löwdin's projections of the states", "program": "our DFT code", "known_error": "In our tests on 61 crystals, our DFT code and VASP agreed within 0.05 eV on a centre and 1 point on a share nine times in ten, but another choice of orbitals often changes a share by 10 to 60% of itself, and typically moves a centre by 0.1 eV, or by 0.3 for an early metal's d and 0.7 for a metal's p."}, "notes": ["Our DFT code projects the states on free atoms' orbitals, made orthogonal by Löwdin's method, and our own script averages over energy, so counts and shares are approximate.", "A shell's centre is the mean energy of the middle 80% of its filled states, over all its element's atoms, and its marks are the means around their 10% and 90% points. Its count includes its share of the bonds, so a formally empty shell has one too.", "Energies are from the Fermi level, and states are counted down to −12 eV, or −17 for Ba 5p. A shell may have gaps between its marks, so its centre is a mean and needn't be a level. Weight in a distant band can pull a mark far out, and the centre too.", "Densities of states are of both spins, and are converged to about 5%, except beside narrow peaks and in dips. Those at the Fermi level are averaged over about 0.1 eV, so beside a steep edge they take in its tail.", "The empty d shell of Ba is projected on for the shares, and not for the counts.", "The d shell of Ba is wide enough to take in part of the neighbours' states, so its weight at the Fermi level can be too high.", "These states are calculated without spin–orbit coupling, which would split Ba 5p."], "caution": "Some of these results are doubtful; see the notes after them.", "structure": {"cell": {"a": 8.462, "c": 4.458}, "sites": [["Ba", "2a", 0, 0, 0], ["Mg", "8i", 0.1589, 0.5896, 0], ["Pd", "4f", 0.2716, 0.2716, 0]], "relaxed_in": "r²SCAN", "starting_structure": "a calculated one from the Alexandria database"}, "values": {"filled_shells": {"Ba 5p": {"electrons_per_atom": 6.0, "centre_eV": -13.69, "lower_mark_eV": -13.8, "upper_mark_eV": -13.6}, "Pd 4d": {"electrons_per_atom": 9.7, "centre_eV": -2.94, "lower_mark_eV": -3.6, "upper_mark_eV": -2.4}}, "states_at_the_fermi_level_per_eV_per_atom": 0.4, "mean_states_per_eV_per_atom_in_ranges_from_the_fermi_level": {"−1.5 to 0 eV": 0.37, "−0.3 to 0 eV": 0.44, "0 to 0.3 eV": 0.38, "0 to 1.5 eV": 0.45}, "shares_at_the_fermi_level_percent": {"Ba 5d": 24, "Pd 4d": 7, "the rest": 69}, "states_at_the_fermi_level_per_eV_per_atom_of_its_element": {"Ba 5d": 0.66, "Pd 4d": 0.1}}, "ground_state": {"method": "r²SCAN", "program": "our DFT code", "energy_above_hull_meV_per_atom": 10, "magnetic_order": "none"}, "notes_on_the_results": {"notes": ["Within 1.5 eV of the Fermi level the density of states, per eV and atom and averaged over about 0.1 eV, is highest (0.59) at +1.30 eV. Within 1.5 eV of the Fermi level it is lowest (0.31) at −1.45 eV.", "The rest of the states lies in shells that aren't named, such as most elements' outer s, or in no orbital, as between the atoms. At the Fermi level it is so large that the named shells are a poor description. Most metals' empty p shells aren't projected on, so their neighbours' counts and shares take in part of that weight."]}, "run_times": {"this_property": ["Our DFT code, r²SCAN single point with density of states, 2 runs (14 atoms, 200 k-points, 960-point k-mesh for the density of states): 26 to 29 s each on 16 vCPUs (AMD EPYC).", "Of these, the runs added for the analysis of the shells (methods run: r²SCAN) used 7.7 vCPU-minutes.", "Of these, the runs added for the analysis of the Fermi level (methods run: r²SCAN) used 6.9 vCPU-minutes.", "A calculation may also rest on runs that weren't added for it."]}}